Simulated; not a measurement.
{"material": "Ta₂C on c-BN(110)", "family": "contacts to nitride semiconductors", "design": {"semiconductor": "c-BN", "face": "(110)", "contact": "Ta2C"}, "name": "Ta₂C on c-BN(110)", "semiconductor": "c-BN", "semiconductor_face": "(110)", "contact": "Ta2C", "contact_structure": "relaxed from COD 8101059", "contact_space_group": "P-3m1", "spin": "none, so any magnetic order is left out", "terminating_element": null, "segregated_element": null, "method": "Periodic cells of alternating semiconductor and contact, each with two interfaces and its own orientation of the contact, which takes the strain. The learned potential PET-MAD chose each cell's endings and arrangement. Our DFT code then relaxed all but the semiconductor's middle in r²SCAN (PAW, 480 eV). A barrier joins r²SCAN's Fermi level to the bulk's HSE06 band edges through the electrostatic potential in that middle, with spin–orbit coupling in the valence edge. It and the interface energy are means of the cell's two interfaces. The interface energy is against the bulk semiconductor and the strained contact, whose strain energy is the learned potential's, at the chemical potentials given, which are in the middle of any range that is left free, and against the pure element for any added atoms. That with no reservoir has each cell at the potentials that favour it least, of those that the two crystals allow. A relaxation has settled once its forces are under 0.12 eV/Å and the next step promises under 0.03 eV, or once they are under 0.35 eV/Å and two steps have gained under 0.03 eV.", "check_against_measurements": {"summary": "This method failed its comparison with measurements on such contacts. Against published electron barriers of 13 contacts on GaN and AlN, it was 1.16 eV off (root mean square), though studies of n-type and p-type layers differ by more than that among themselves. Within one study, the difference between two contacts was 1.00 eV off, which is worse than the 0.42 eV of predicting none. AlGaN₂, BN, most compounds and interface energies are unchecked. That comparison came before the search was made to favour stoichiometric faces, and a rerun of most of its cases was still worse than predicting none. The calculated gaps of GaN and AlN are 3.15 and 5.61 eV, against a measured 3.43 (Liu et al., MRS Proceedings) and 6.02 (Physical Review B 82, 075208, 2010). So these values are this method's, and aren't known to be a real contact's.", "properties": {}}, "notes": ["with one cell, the barrier is that of the arrangement found, and another search could give a different one", "every interface is clean and at 0 K; the search lets the outer 3 to 4 Å of each crystal mix, which for a reactive metal can take up most or all of the contact, as that may be only 11 Å thick", "the search is short and can miss the lowest arrangement, and the barriers have no image lowering or band bending", "the k-mesh is shifted to leave out the zone's centre, so states at a band's very edge aren't sampled; a negative barrier means that the Fermi level lies in the band, and its size is rough", "VASP supplied the band edges' small steps from the k-mesh to the true extrema, and the spin–orbit shift", "in choosing the cells, any more or less N than a stoichiometric face has was priced at whichever end of the semiconductor's range of chemical potentials favours it least"], "electron_barrier_eV": 3.15, "hole_barrier_eV": 2.63, "hse06_band_gap_eV": 5.78, "interface_energy_J_per_m2": 3.09, "interface_energy_with_no_reservoir_J_per_m2": 3.09, "values_are": "means over the cells", "cells_without_a_result": 0, "barrier_standard_error_eV": 0.27, "barrier_standard_error_is": "from the 0.27 eV by which such a contact's cells usually scatter", "chemical_potentials_against_the_elements_eV": {"B": -1.32, "N": -1.32, "Ta": -0.55, "C": -1.1}, "cells": [{"contact_face": "(0001)", "contact_strains_percent": [-0.4, -5.1], "area_angstrom2": 55.4, "formula": "C21B96N96Ta42", "electron_barrier_eV": 3.15, "hole_barrier_eV": 2.63, "interface_energy_J_per_m2": 3.09, "k_mesh": [6, 4, 1], "largest_force_eV_per_angstrom": 0.186, "relaxation_settled": true, "thickest_mixed_layer_angstrom": 0.0, "contact_atoms": 63, "contact_atoms_over_3.6_angstrom_from_the_semiconductors": 37, "structure_from_the_learned_potential": {"lattice_angstrom": [[-5.11, 0.0, 0.0], [-2.555, -10.84, 0.0], [-0.214, -2.333, 35.702]], "species": ["Ta", "Ta", "Ta", "Ta", "Ta", "Ta", "Ta", "C", "C", "C", "C", "C", "C", "C", "Ta", "Ta", "Ta", "Ta", "Ta", "Ta", "Ta", "N", "N", "N", "N", "B", "B", "B", "B", "N", "N", "B", "B", "B", "N", "N", "N", "B", "B", "N", "B", "B", "N", "N", "B", "N", "N", "N", "B", "B", "B", "N", "N", "B", "B", "B", "N", "B", "N", "B", "B", "N", "B", "N", "B", "B", "N", "N", "N", "B", "B", "B", "N", "N", "B", "B", "N", "N", "N", "B", "N", "N", "N", "N", "N", "N", "N", "B", "B", "B", "B", "B", "B", "N", "N", "N", "N", "N", "N", "B", "B", "B", "B", "B", "B", "N", "N", "N", "N", "N", "N", "B", "B", "B", "B", "B", "B", "N", "N", "N", "N", "N", "N", "B", "B", "B", "B", "B", "B", "N", "N", "N", "N", "N", "N", "B", "B", "B", "B", "B", "B", "N", "N", "N", "N", "N", "N", "B", "B", "B", "B", "B", "B", "N", "N", "B", "N", "N", "N", "N", "B", "B", "B", "B", "B", "N", "N", "B", "N", "N", "N", "B", "B", "N", "B", "B", "B", "B", "B", "N", "N", "B", "B", "N", "B", "B", "N", "N", "N", "B", "N", "N", "B", "B", "B", "B", "N", "N", "N", "N", "B", "B", "B", "N", "N", "N", "B", "B", "N", "B", "B", "N", "N", "Ta", "Ta", "Ta", "Ta", "Ta", "Ta", "Ta", "C", "C", "C", "C", "C", "C", "C", "Ta", "Ta", "Ta", "Ta", "Ta", "Ta", "Ta", "Ta", "Ta", "Ta", "Ta", "Ta", "Ta", "Ta", "C", "C", "C", "C", "C", "C", "C", "Ta", "Ta", "Ta", "Ta", "Ta", "Ta", "Ta"], "cartesian_positions_angstrom": [[-3.467, -9.35, -14.143], [-6.006, -7.792, -14.117], [-0.905, -1.61, -14.103], [-3.453, -0.068, -14.097], [-3.475, -6.253, -14.094], [-6.003, -4.704, -14.086], [-3.466, -3.166, -14.073], [-6.857, -9.349, -12.884], [-1.726, -6.272, -12.839], [-4.31, -1.6, -12.82], [-1.735, -3.165, -12.806], [-4.287, -7.788, -12.814], [-1.731, -0.036, -12.806], [-4.301, -4.707, -12.771], [-2.551, -4.77, -11.573], [-2.55, -7.835, -11.576], [-2.562, -1.612, -11.562], [-5.128, -9.279, -11.564], [-0.016, -0.032, -11.539], [-5.137, -3.138, -11.472], [-5.14, -6.234, -11.412], [-5.11, -4.552, -9.603], [-5.107, -8.115, -9.595], [-2.548, -0.99, -9.521], [-5.111, -0.888, -9.532], [-6.405, -8.958, -9.531], [-3.847, -1.774, -9.522], [-1.255, -1.783, -9.517], [-3.811, -8.964, -9.525], [-2.554, -8.11, -9.491], [-2.547, -4.569, -9.484], [-1.29, -5.389, -9.484], [-3.815, -5.371, -9.478], [-5.111, -10.847, -8.323], [-6.384, -9.941, -8.318], [-3.838, -9.947, -8.312], [-3.839, -2.744, -8.302], [-5.105, -7.226, -8.292], [-5.109, -3.62, -8.281], [-1.268, -2.742, -8.288], [-7.663, -10.828, -8.291], [-2.552, -3.612, -8.283], [-3.833, -6.341, -8.283], [-6.383, -6.347, -8.277], [-2.554, -7.214, -8.267], [-5.107, -8.134, -7.021], [-2.559, -0.917, -7.033], [-5.109, -4.528, -7.02], [-6.384, -9.034, -7.013], [-3.835, -1.81, -7.017], [-3.832, -9.034, -7.012], [-5.108, -0.902, -7.018], [-2.557, -8.132, -7.01], [-1.274, -1.803, -7.007], [-1.277, -5.422, -6.999], [-3.828, -5.423, -6.995], [-2.554, -4.523, -7.005], [-2.552, -10.845, -5.741], [-6.384, -9.947, -5.749], [-5.105, -10.854, -5.749], [-5.106, -7.232, -5.735], [-3.83, -9.942, -5.746], [-5.109, -3.613, -5.739], [-3.833, -2.708, -5.745], [-2.557, -7.237, -5.732], [-2.555, -3.619, -5.733], [-6.386, -6.332, -5.735], [-3.834, -6.33, -5.733], [-1.277, -2.71, -5.741], [-6.386, -9.043, -4.463], [-3.83, -1.813, -4.459], [-3.832, -9.039, -4.459], [-2.557, -0.908, -4.466], [-5.108, -0.909, -4.474], [-1.28, -5.421, -4.457], [-3.835, -5.422, -4.457], [-5.113, -4.523, -4.472], [-5.111, -8.136, -4.471], [-2.559, -4.523, -4.462], [-1.277, -1.807, -4.46], [-2.554, -8.136, -4.465], [-1.278, -2.71, -3.194], [-3.832, -9.936, -3.194], [-3.832, -2.71, -3.194], [-6.387, -9.936, -3.194], [-6.387, -6.323, -3.194], [-3.832, -6.323, -3.194], [0.0, 0.0, -3.194], [-2.555, -7.227, -3.194], [-2.555, 0.0, -3.194], [-5.11, -7.227, -3.194], [-5.11, -3.613, -3.194], [-2.555, -3.613, -3.194], [-5.11, -0.903, -1.916], [-2.555, -8.13, -1.916], [-2.555, -0.903, -1.916], [-5.11, -8.13, -1.916], [-5.11, -4.517, -1.916], [-2.555, -4.517, -1.916], [-6.387, -9.033, -1.916], [-1.278, -5.42, -1.916], [-3.832, -9.033, -1.916], [-3.832, -5.42, -1.916], [-3.832, -1.807, -1.916], [-1.278, -1.807, -1.916], [-6.387, -9.936, -0.639], [-6.387, -6.323, -0.639], [-3.832, -9.936, -0.639], [-3.832, -6.323, -0.639], [-3.832, -2.71, -0.639], [-1.278, -2.71, -0.639], [-5.11, -7.227, -0.639], [-5.11, -3.613, -0.639], [-2.555, -7.227, -0.639], [-2.555, -3.613, -0.639], [-2.555, 0.0, -0.639], [0.0, 0.0, -0.639], [-5.11, -8.13, 0.639], [-5.11, -4.517, 0.639], [-2.555, -8.13, 0.639], [-2.555, -4.517, 0.639], [-2.555, -0.903, 0.639], [-5.11, -0.903, 0.639], [-3.832, -5.42, 0.639], [-3.832, -1.807, 0.639], [-1.278, -5.42, 0.639], [-1.278, -1.807, 0.639], [-3.832, -9.033, 0.639], [-6.387, -9.033, 0.639], [-3.832, -6.323, 1.916], [-3.832, -2.71, 1.916], [-6.387, -6.323, 1.916], [-1.278, -2.71, 1.916], [-3.832, -9.936, 1.916], [-6.387, -9.936, 1.916], [-2.555, -3.613, 1.916], [-2.555, 0.0, 1.916], [-5.11, -3.613, 1.916], [0.0, 0.0, 1.916], [-2.555, -7.227, 1.916], [-5.11, -7.227, 1.916], [-2.555, -4.517, 3.194], [-2.555, -0.903, 3.194], [-5.11, -4.517, 3.194], [-5.11, -0.903, 3.194], [-2.555, -8.13, 3.194], [-5.11, -8.13, 3.194], [-1.278, -1.807, 3.194], [-3.832, -9.033, 3.194], [-3.832, -1.807, 3.194], [-6.387, -9.033, 3.194], [-1.278, -5.42, 3.194], [-3.832, -5.42, 3.194], [-6.389, -6.332, 4.464], [-6.388, -9.937, 4.466], [-2.551, -10.844, 4.457], [-3.833, -6.328, 4.469], [-3.83, -2.719, 4.465], [-3.828, -9.94, 4.469], [-1.28, -2.717, 4.466], [-2.555, -7.226, 4.459], [-5.11, -7.227, 4.464], [-5.109, -10.84, 4.456], [-5.111, -3.618, 4.462], [-2.552, -3.621, 4.46], [-5.109, -0.908, 5.739], [-2.556, -0.908, 5.735], [-3.831, -1.819, 5.732], [-5.11, -8.131, 5.745], [-5.11, -4.526, 5.744], [-2.552, -8.128, 5.741], [-3.83, -5.431, 5.744], [-6.386, -9.035, 5.734], [-2.556, -4.522, 5.747], [-3.83, -9.03, 5.737], [-1.278, -5.434, 5.741], [-1.277, -1.816, 5.737], [-5.11, -10.841, 6.998], [-2.551, -10.839, 7.0], [-3.83, -2.716, 7.005], [-6.387, -9.936, 7.007], [-5.109, -7.221, 7.014], [-2.552, -3.616, 7.017], [-3.827, -6.326, 7.021], [-2.55, -7.228, 7.018], [-5.108, -3.617, 7.014], [-3.831, -9.943, 7.02], [-1.277, -2.721, 7.024], [-6.389, -6.328, 7.026], [-3.831, -1.8, 8.272], [-5.111, -0.918, 8.276], [-2.549, -0.922, 8.28], [-3.83, -5.412, 8.296], [-3.828, -9.041, 8.29], [-6.388, -9.027, 8.29], [-1.273, -1.806, 8.29], [-2.563, -8.16, 8.305], [-5.1, -8.161, 8.304], [-2.548, -4.528, 8.317], [-5.111, -4.524, 8.317], [-1.274, -5.426, 8.319], [-5.122, -10.792, 9.472], [-2.535, -10.802, 9.486], [-6.383, -9.984, 9.489], [-3.83, -2.696, 9.496], [-6.385, -6.393, 9.53], [-5.089, -7.189, 9.523], [-2.57, -7.192, 9.528], [-3.829, -6.306, 9.536], [-2.574, -3.541, 9.526], [-5.089, -3.539, 9.528], [-1.279, -2.694, 9.596], [-3.834, -9.974, 9.614], [-1.237, -0.821, 11.409], [-3.797, -8.568, 11.481], [-3.81, -5.464, 11.544], [-1.25, -3.871, 11.556], [-6.372, -7.043, 11.564], [-3.828, -2.424, 11.579], [-6.382, -10.198, 11.58], [-4.634, -10.138, 12.776], [-2.092, -5.466, 12.805], [-2.091, -2.38, 12.81], [-2.088, -8.595, 12.811], [-4.625, -7.03, 12.826], [-4.654, -0.861, 12.84], [-4.635, -3.94, 12.882], [-5.468, -8.597, 14.078], [-2.933, -10.137, 14.087], [-2.906, -0.847, 14.093], [-5.483, -5.5, 14.1], [-2.919, -7.042, 14.107], [-5.486, -2.385, 14.116], [-2.914, -3.943, 14.14], [-3.736, -5.491, 16.565], [-1.179, -3.943, 16.572], [-3.736, -2.392, 16.562], [-3.74, -8.585, 16.555], [-6.291, -7.039, 16.56], [-1.186, -0.842, 16.564], [-6.295, -10.134, 16.549], [-4.574, -7.039, 17.852], [-2.018, -5.491, 17.858], [-4.573, -3.943, 17.858], [-4.579, -10.133, 17.844], [-2.022, -8.585, 17.846], [-2.021, -2.392, 17.855], [-4.578, -0.842, 17.848], [-5.41, -5.493, 19.15], [-2.859, -3.945, 19.148], [-5.414, -2.393, 19.143], [-5.414, -8.586, 19.135], [-2.859, -7.041, 19.151], [-2.864, -0.843, 19.134], [-2.863, -10.131, 19.137]]}, "structure_relaxed_in_r2scan": {"lattice_angstrom": [[-5.11, 0.0, 0.0], [-2.555, -10.84, 0.0], [-0.168, -2.349, 35.716]], "species": ["Ta", "Ta", "Ta", "Ta", "Ta", "Ta", "Ta", "C", "C", "C", "C", "C", "C", "C", "Ta", "Ta", "Ta", "Ta", "Ta", "Ta", "Ta", "N", "N", "N", "N", "B", "B", "B", "B", "N", "N", "B", "B", "B", "N", "N", "N", "B", "B", "N", "B", "B", "N", "N", "B", "N", "N", "N", "B", "B", "B", "N", "N", "B", "B", "B", "N", "B", "N", "B", "B", "N", "B", "N", "B", "B", "N", "N", "N", "B", "B", "B", "N", "N", "B", "B", "N", "N", "N", "B", "N", "N", "N", "N", "N", "N", "N", "B", "B", "B", "B", "B", "B", "N", "N", "N", "N", "N", "N", "B", "B", "B", "B", "B", "B", "N", "N", "N", "N", "N", "N", "B", "B", "B", "B", "B", "B", "N", "N", "N", "N", "N", "N", "B", "B", "B", "B", "B", "B", "N", "N", "N", "N", "N", "N", "B", "B", "B", "B", "B", "B", "N", "N", "N", "N", "N", "N", "B", "B", "B", "B", "B", "B", "N", "N", "B", "N", "N", "N", "N", "B", "B", "B", "B", "B", "N", "N", "B", "N", "N", "N", "B", "B", "N", "B", "B", "B", "B", "B", "N", "N", "B", "B", "N", "B", "B", "N", "N", "N", "B", "N", "N", "B", "B", "B", "B", "N", "N", "N", "N", "B", "B", "B", "N", "N", "N", "B", "B", "N", "B", "B", "N", "N", "Ta", "Ta", "Ta", "Ta", "Ta", "Ta", "Ta", "C", "C", "C", "C", "C", "C", "C", "Ta", "Ta", "Ta", "Ta", "Ta", "Ta", "Ta", "Ta", "Ta", "Ta", "Ta", "Ta", "Ta", "Ta", "C", "C", "C", "C", "C", "C", "C", "Ta", "Ta", "Ta", "Ta", "Ta", "Ta", "Ta"], "cartesian_positions_angstrom": [[-3.471, -9.301, -14.123], [-6.008, -7.75, -14.122], [-0.914, -1.552, -14.11], [-3.456, -0.012, -14.105], [-3.478, -6.2, -14.106], [-6.006, -4.655, -14.116], [-3.47, -3.102, -14.092], [-6.873, -9.293, -12.886], [-1.748, -6.209, -12.868], [-4.32, -1.55, -12.844], [-1.733, -3.116, -12.854], [-4.285, -7.734, -12.805], [-1.725, 0.011, -12.808], [-4.295, -4.669, -12.806], [-2.546, -4.679, -11.599], [-2.55, -7.758, -11.569], [-2.578, -1.565, -11.589], [-5.159, -9.254, -11.567], [-0.003, 0.01, -11.55], [-5.144, -3.114, -11.527], [-5.162, -6.158, -11.449], [-5.099, -4.572, -9.63], [-5.102, -8.152, -9.622], [-2.55, -0.967, -9.532], [-5.107, -0.866, -9.509], [-6.438, -8.971, -9.532], [-3.86, -1.748, -9.535], [-1.244, -1.751, -9.542], [-3.79, -8.967, -9.519], [-2.56, -8.108, -9.48], [-2.557, -4.553, -9.488], [-1.308, -5.373, -9.504], [-3.8, -5.364, -9.478], [-5.108, -10.835, -8.337], [-6.382, -9.934, -8.312], [-3.832, -9.936, -8.312], [-3.843, -2.729, -8.31], [-5.114, -7.225, -8.314], [-5.109, -3.611, -8.302], [-1.265, -2.731, -8.316], [-7.662, -10.82, -8.294], [-2.553, -3.594, -8.311], [-3.842, -6.337, -8.292], [-6.382, -6.334, -8.297], [-2.555, -7.205, -8.281], [-5.109, -8.13, -7.034], [-2.552, -0.906, -7.033], [-5.112, -4.522, -7.03], [-6.386, -9.031, -7.022], [-3.834, -1.803, -7.024], [-3.834, -9.031, -7.02], [-5.109, -0.9, -7.014], [-2.556, -8.128, -7.012], [-1.273, -1.804, -7.029], [-1.279, -5.419, -7.012], [-3.832, -5.414, -7.008], [-2.554, -4.514, -7.015], [-2.554, -10.843, -5.745], [-6.386, -9.937, -5.747], [-5.109, -10.842, -5.754], [-5.11, -7.226, -5.747], [-3.832, -9.938, -5.747], [-5.11, -3.612, -5.748], [-3.833, -2.712, -5.745], [-2.555, -7.231, -5.742], [-2.553, -3.613, -5.745], [-6.387, -6.326, -5.742], [-3.833, -6.325, -5.742], [-1.275, -2.71, -5.749], [-6.389, -9.034, -4.47], [-3.833, -1.804, -4.47], [-3.834, -9.033, -4.47], [-2.555, -0.902, -4.472], [-5.112, -0.903, -4.466], [-1.278, -5.419, -4.468], [-3.833, -5.419, -4.467], [-5.111, -4.516, -4.47], [-5.112, -8.131, -4.472], [-2.556, -4.516, -4.467], [-1.279, -1.806, -4.471], [-2.556, -8.129, -4.467], [-1.278, -2.71, -3.194], [-3.832, -9.936, -3.194], [-3.832, -2.71, -3.194], [-6.387, -9.936, -3.194], [-6.387, -6.323, -3.194], [-3.832, -6.323, -3.194], [0.0, 0.0, -3.194], [-2.555, -7.227, -3.194], [-2.555, 0.0, -3.194], [-5.11, -7.227, -3.194], [-5.11, -3.613, -3.194], [-2.555, -3.613, -3.194], [-5.11, -0.903, -1.916], [-2.555, -8.13, -1.916], [-2.555, -0.903, -1.916], [-5.11, -8.13, -1.916], [-5.11, -4.517, -1.916], [-2.555, -4.517, -1.916], [-6.387, -9.033, -1.916], [-1.278, -5.42, -1.916], [-3.832, -9.033, -1.916], [-3.832, -5.42, -1.916], [-3.832, -1.807, -1.916], [-1.278, -1.807, -1.916], [-6.387, -9.936, -0.639], [-6.387, -6.323, -0.639], [-3.832, -9.936, -0.639], [-3.832, -6.323, -0.639], [-3.832, -2.71, -0.639], [-1.278, -2.71, -0.639], [-5.11, -7.227, -0.639], [-5.11, -3.613, -0.639], [-2.555, -7.227, -0.639], [-2.555, -3.613, -0.639], [-2.555, 0.0, -0.639], [0.0, 0.0, -0.639], [-5.11, -8.13, 0.639], [-5.11, -4.517, 0.639], [-2.555, -8.13, 0.639], [-2.555, -4.517, 0.639], [-2.555, -0.903, 0.639], [-5.11, -0.903, 0.639], [-3.832, -5.42, 0.639], [-3.832, -1.807, 0.639], [-1.278, -5.42, 0.639], [-1.278, -1.807, 0.639], [-3.832, -9.033, 0.639], [-6.387, -9.033, 0.639], [-3.832, -6.323, 1.916], [-3.832, -2.71, 1.916], [-6.387, -6.323, 1.916], [-1.278, -2.71, 1.916], [-3.832, -9.936, 1.916], [-6.387, -9.936, 1.916], [-2.555, -3.613, 1.916], [-2.555, 0.0, 1.916], [-5.11, -3.613, 1.916], [0.0, 0.0, 1.916], [-2.555, -7.227, 1.916], [-5.11, -7.227, 1.916], [-2.555, -4.517, 3.194], [-2.555, -0.903, 3.194], [-5.11, -4.517, 3.194], [-5.11, -0.903, 3.194], [-2.555, -8.13, 3.194], [-5.11, -8.13, 3.194], [-1.278, -1.807, 3.194], [-3.832, -9.033, 3.194], [-3.832, -1.807, 3.194], [-6.387, -9.033, 3.194], [-1.278, -5.42, 3.194], [-3.832, -5.42, 3.194], [-6.387, -6.323, 4.472], [-6.387, -9.935, 4.469], [-2.554, -10.838, 4.467], [-3.833, -6.322, 4.467], [-3.832, -2.712, 4.466], [-3.832, -9.936, 4.47], [-1.278, -2.71, 4.472], [-2.555, -7.224, 4.47], [-5.11, -7.225, 4.47], [-5.11, -10.838, 4.467], [-5.111, -3.614, 4.469], [-2.554, -3.614, 4.469], [-5.111, -0.9, 5.744], [-2.555, -0.901, 5.743], [-3.833, -1.806, 5.736], [-5.109, -8.127, 5.75], [-5.112, -4.514, 5.75], [-2.555, -8.126, 5.75], [-3.833, -5.419, 5.743], [-6.387, -9.029, 5.745], [-2.554, -4.515, 5.75], [-3.832, -9.027, 5.744], [-1.277, -5.42, 5.752], [-1.277, -1.802, 5.745], [-5.11, -10.831, 7.009], [-2.553, -10.832, 7.013], [-3.832, -2.701, 7.005], [-6.386, -9.93, 7.015], [-5.107, -7.219, 7.029], [-2.554, -3.603, 7.019], [-3.833, -6.314, 7.013], [-2.558, -7.217, 7.028], [-5.11, -3.606, 7.022], [-3.832, -9.936, 7.027], [-1.276, -2.706, 7.031], [-6.387, -6.32, 7.034], [-3.831, -1.785, 8.279], [-5.115, -0.916, 8.292], [-2.547, -0.914, 8.293], [-3.833, -5.395, 8.293], [-3.835, -9.029, 8.303], [-6.387, -9.011, 8.313], [-1.276, -1.803, 8.312], [-2.568, -8.15, 8.312], [-5.098, -8.144, 8.314], [-2.55, -4.514, 8.308], [-5.114, -4.511, 8.309], [-1.277, -5.415, 8.338], [-5.142, -10.782, 9.477], [-2.525, -10.797, 9.502], [-6.387, -9.975, 9.488], [-3.827, -2.69, 9.478], [-6.395, -6.384, 9.539], [-5.075, -7.164, 9.542], [-2.592, -7.172, 9.543], [-3.831, -6.281, 9.503], [-2.597, -3.545, 9.514], [-5.06, -3.55, 9.528], [-1.286, -2.732, 9.622], [-3.842, -9.992, 9.629], [-1.227, -0.765, 11.442], [-3.806, -8.562, 11.53], [-3.834, -5.44, 11.548], [-1.224, -3.858, 11.562], [-6.357, -7.014, 11.588], [-3.837, -2.363, 11.568], [-6.399, -10.125, 11.601], [-4.649, -10.114, 12.804], [-2.107, -5.432, 12.802], [-2.102, -2.34, 12.802], [-2.102, -8.559, 12.852], [-4.623, -6.992, 12.85], [-4.642, -0.814, 12.865], [-4.623, -3.9, 12.886], [-5.474, -8.547, 14.094], [-2.939, -10.1, 14.113], [-2.909, -0.806, 14.101], [-5.488, -5.454, 14.108], [-2.92, -6.997, 14.108], [-5.488, -2.353, 14.121], [-2.916, -3.904, 14.12], [-3.719, -5.449, 16.58], [-1.164, -3.903, 16.585], [-3.717, -2.352, 16.575], [-3.718, -8.549, 16.576], [-6.274, -7.0, 16.58], [-1.164, -0.806, 16.588], [-6.271, -10.101, 16.571], [-4.556, -6.998, 17.855], [-2.0, -5.454, 17.86], [-4.554, -3.902, 17.86], [-4.557, -10.096, 17.855], [-2.002, -8.549, 17.854], [-2.0, -2.356, 17.86], [-4.556, -0.804, 17.858], [-5.392, -5.451, 19.137], [-2.839, -3.903, 19.138], [-5.39, -2.351, 19.136], [-5.394, -8.547, 19.124], [-2.841, -7.003, 19.144], [-2.838, -0.805, 19.135], [-2.839, -10.094, 19.136]]}}], "run_times": ["structure search with the learned potential PET-MAD (255 atoms): 894 s on 16 vCPUs (Intel Xeon).", "r²SCAN relaxation in our DFT code (255 atoms): 1,468 s on 16 vCPUs (Intel Xeon).", "r²SCAN single point in our DFT code (255 atoms): 1,903 s on 16 vCPUs (Intel Xeon)."]}